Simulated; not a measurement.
{"formula": "CaNi3", "space_group": "R-3m", "property": "surface energy and work function", "of": {"face": "(0 0 0 1)", "termination": "half a plane of Ni, with Ca at 0.64 Å beneath it as cut"}, "method": {"name": "r²SCAN on a slab", "program": "dft", "known_error": "In our r²SCAN tests on four faces of Fe and Ni, work functions were 0.25 to 1.0 eV too low, and Fe's mean surface energy matched measurement; other magnets' are untested."}, "notes": ["The slab was started in the crystal's magnetic order, and no other was tried at the face.", "The surface stress is rough: in our test on one face of a metal, it went from 0.8 to 1.9 N/m with the mesh and the thickness.", "The moments are sizes, for each element's outermost atoms, however deep those lie. Each is within a sphere whose radius is about 0.4 of its atom's shortest bond, so a change in that bond at the face changes the value by that alone.", "The cut leaves half of one plane on each side, and a face that ends in a whole plane can have very different values.", "The cut breaks 42.4 Ca–Ni (2.93 to 3.07 Å), 14.1 Ca–Ca (3.13 Å) and 14.1 Ni–Ni (2.51 Å) bonds per nm², for the two new faces together.", "The slab is bare and stoichiometric. A learned potential (PET-OMat) chose its cut and starting positions, from which r²SCAN relaxed it. A reconstruction may have been missed, and no other thickness was tried.", "The remaining notes are on the crystal's structure and ground state.", "r²SCAN can give a metal moments that are too large, or that the real one lacks, and can choose the wrong order."], "caution": "The crystal's structure or ground state is in some doubt; see the notes after the results.", "values": {"surface_energy_J_per_m2": 1.22, "work_function_eV": 2.74, "tensile_surface_stress_averaged_over_directions_N_per_m": 2.6, "outer_atoms_move_out_from_slab_middle_A": {"Ni": -0.26}, "moment_within_spheres_of_topmost_atoms_μB": {"Ni": 0.54}, "their_moment_within_spheres_in_the_crystal_μB": {"Ni": 0.3}}, "structure": {"cell": {"a": 4.95, "c": 24.049}, "sites": [["Ca", "3a", 0, 0, 0], ["Ca", "6c", 0, 0, 0.1402], ["Ni", "3b", 0, 0, 0.5], ["Ni", "6c", 0, 0, 0.3322], ["Ni", "18h", 0.1654, 0.8346, 0.4137]], "relaxed_in": "r²SCAN", "starting_structure": "a calculated one from the Materials Project", "slab": {"atoms": 48, "thickness_A": 16.0, "surface_cell": {"a": 4.95, "b": 8.57, "gamma": 90.0}}}, "ground_state": {"method": "r²SCAN", "program": "dft", "energy_above_hull_meV_per_atom": 0, "magnetic_order": "ferromagnetic", "kind_of_order_is_decided_in_this_method": false}, "notes_on_the_results": {"notes": ["Another cut of this face gives 1.26 J/m², as the mean of its two sides.", "The remaining notes are on the crystal's structure and ground state.", "The magnetic order is undecided, since the lowest states are too close to rank with confidence."]}, "run_times": {"this_property": ["The learned potential PET-OMat, first guess at the structure, which DFT may not use (12 atoms): 13 s on 4 vCPUs (AMD EPYC).", "The learned potential PET-OMat, screening and relaxations of candidate slabs, 3 runs (at most 96 atoms): from 74 s (1 face) to 3.3 min (13 faces) on 16 vCPUs, summing to 6.0 min.", "r²SCAN relaxation in a fixed cell, 2 runs (spin-polarised, cell with vacuum, 4 steps): 42 s (24 atoms, 64 k-points) and 3.1 min (48 atoms, 40 k-points) on 16 vCPUs (AMD EPYC).", "r²SCAN single point, 2 runs (24 atoms, spin-polarised): 5 s (121 k-points, cell with vacuum) and 11 s (693 k-points) on one H100 GPU.", "r²SCAN single point, 4 runs (spin-polarised): from 48 s (12 atoms, 1,089 k-points) to 2.4 min (48 atoms, 77 k-points, cell with vacuum) on 16 vCPUs (AMD EPYC), summing to 7.0 min.", "r²SCAN relaxation in a fixed cell, 3 runs (spin-polarised, cell with vacuum, 4 steps): from 1.8 min (36 atoms, 40 k-points) to 5.7 min (72 atoms, 20 k-points) on 16 vCPUs (AMD EPYC), summing to 12 min.", "r²SCAN single point, 4 runs (spin-polarised): from 1.9 min (36 atoms, 77 k-points, cell with vacuum) to 8.8 min (72 atoms, 42 k-points, cell with vacuum) on 16 vCPUs (AMD EPYC), summing to 18 min.", "Together these used 12 vCPU-hours and 16 s of an H100.", "These runs were for 5 cuts of its faces together."]}}